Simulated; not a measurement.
{"formula": "Na3Nd2YTe6", "space_group": "C2/m", "property": "effective masses", "method": {"name": "r²SCAN+rVV10 without spin–orbit coupling or phonons, as the bare bands' conductivity masses, averaged over each edge's carriers at 300 K", "program": "Our DFT code and BoltzTraP2 26.3.1", "known_error": "We have no test with 4f electrons in the core, and in our tests against HSE06 with spin–orbit coupling, r²SCAN's mean masses were 8% off for the electrons of 12 semiconductors and 13% off for the holes of nine, which were mostly too light."}, "notes": ["A carrier's mass is the harmonic mean over directions.", "The distance to the next band is the least at one k-point, among the states within 0.1 eV of the edge.", "Spin–orbit coupling on its heavy atoms can change the masses markedly.", "Real 4f levels, which are left out, can lie within the gap, and then take the place of a band edge.", "Coordinates of k are in the reciprocal axes of the conventional cell.", "The remaining notes are on the crystal's structure and ground state.", "Nd is calculated as trivalent, with its 4f electrons held in the core, so their moment and levels are left out. Its PAW file is pslibrary's, regenerated with an added f projector that was set by agreement with VASP.", "The gap in r²SCAN+rVV10 is typically 20 to 30% too narrow, by our tests.", "With spin–orbit coupling a gap in r²SCAN+rVV10 is usually too narrow, so it needn't be nearer the real one than the gap without.", "The ground state's values with spin–orbit coupling are our DFT code's without it, plus the changes that VASP finds in r²SCAN, since our DFT code can't add it with our PAW files that hold 4f electrons in the core."], "caution": "The crystal's structure or ground state is in some doubt; see the notes after the results.", "structure": {"cell": {"a": 7.755, "b": 13.431, "c": 7.872, "beta": 109.19}, "sites": [["Na", "2a", 0, 0, 0], ["Na", "4g", 0, 0.3311, 0], ["Nd", "4h", 0, 0.1664, 0.5], ["Y", "2d", 0, 0.5, 0.5], ["Te", "4i", 0.2543, 0, 0.7406], ["Te", "8j", 0.2433, 0.3369, 0.7407]], "relaxed_in": "r²SCAN+rVV10", "starting_structure": "a calculated one from the Alexandria database"}, "values": {"electron_mass_mₑ": 0.45, "electron_masses_by_direction_mₑ": {"along a": 0.4, "along b": 0.41, "normal to the ab plane": 0.59}, "electron_density_of_states_mass_mₑ": 1.2, "effective_density_of_conduction_states_at_300_K_per_cm3": 3.3e+19, "conduction_bottom_at": "zone-boundary point k = (0, 1, 0)", "distance_to_the_next_conduction_band_eV": 0.26, "hole_mass_mₑ": 0.59, "hole_masses_by_direction_mₑ": {"along a": 0.44, "along b": 0.45, "normal to the ab plane": 1.8}, "hole_density_of_states_mass_mₑ": 1.1, "effective_density_of_valence_states_at_300_K_per_cm3": 3e+19, "valence_top_at": "Γ", "distance_to_the_next_valence_band_eV": 0.0}, "ground_state": {"method": "r²SCAN+rVV10", "program": "our DFT code", "energy_above_hull_meV_per_atom": 2, "magnetic_order_without_4f_moments": "none"}, "notes_on_the_results": {"notes": ["Two bands meet at the valence top, to within 5 meV.", "The remaining notes are on the crystal's structure and ground state.", "The ground state's band edges weren't searched for again with spin–orbit coupling, so its gap with that may be too wide."]}, "run_times": {"this_property": ["Our DFT code, r²SCAN+rVV10 single point with band energies, 6 runs (12 atoms, 3×3×3 k-mesh): from 12 s (bands at 46 k-points) to 28 s (bands at 261 k-points) on 16 vCPUs (Intel Xeon), summing to 2.3 min.", "BoltzTraP2, band interpolation and Boltzmann transport (12 atoms, 6 bands, 807 irreducible k-points): 41 s on 4 vCPUs (AMD EPYC).", "Together these used 40 vCPU-minutes."]}}